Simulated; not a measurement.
{"formula": "FeGeSi30", "space_group": "P1", "property": "Mössbauer parameters", "of": {"nucleus": "57Fe"}, "method": {"name": "r²SCAN", "program": "dft", "known_error": "In our tests its isomer shifts missed 37 measured ones by 0.07 mm/s on average, and its splittings were typically a quarter off, but far more in FeSi, FeP and FeSe and where d orbitals are nearly degenerate."}, "notes": ["The parameters are for atoms at rest. Velocities are for the γ ray of 14.41 keV. The splitting has the sign of eQVzz, for the excited level's tabulated quadrupole moment Q of +160 mb (Stone, IAEA, INDC(NDS)-0833, 2021).", "The isomer shift is against α-iron, at room temperature, from the density at the nucleus by a straight line that is fitted to the measured shifts of 37 sites.", "The remaining notes are on the crystal's structure and ground state.", "r²SCAN puts the magnetic metals Cr, Fe and Co too low in energy beside many of their compounds, so one that has been made can seem unstable, most of all where that element is among its competing phases.", "In an intermetallic compound, boride, carbide or silicide of a transition metal, the gap in r²SCAN can be too wide as well as too narrow."], "values": {"sites": {"Fe": {"isomer_shift_mm_per_s": -0.22, "quadrupole_splitting_mm_per_s": 0.08, "Vzz_1e21_V_per_m2": 0.46, "asymmetry": 0.78, "Vzz_axis": "at 82° to its shortest bond (to Si)"}}}, "structure": {"cell": {"a": 8.589, "b": 9.408, "c": 9.41, "alpha": 70.52, "beta": 68.58, "gamma": 68.6}, "sites": [["Fe", "1a", -0.0001, -0.0002, 0], ["Ge", "1a", 0.7508, 0.6888, 0.1863], ["Si", "1a", 0.0006, 0.2464, 0.2497], ["Si", "1a", 0.0024, 0.4961, 0.2509], ["Si", "1a", 0.2392, 0.8195, 0.0596], ["Si", "1a", 0.248, 0.0615, 0.5653], ["Si", "1a", 0.2476, 0.5604, 0.8144], ["Si", "1a", 0.2472, 0.8133, 0.3109], ["Si", "1a", 0.2478, 0.5639, 0.0627], ["Si", "1a", 0.249, 0.3091, 0.8139], ["Si", "1a", 0.2503, 0.0606, 0.314], ["Si", "1a", 0.2498, 0.3112, 0.5634], ["Si", "1a", 0.4957, 0.6248, 0.3765], ["Si", "1a", 0.4974, 0.6243, 0.6259], ["Si", "1a", 0.4969, 0.875, 0.8743], ["Si", "1a", 0.499, 0.3759, 0.1251], ["Si", "1a", 0.4992, 0.8746, 0.6237], ["Si", "1a", 0.4996, 0.1235, 0.876], ["Si", "1a", 0.5007, 0.1254, 0.1249], ["Si", "1a", 0.5001, 0.3739, 0.3757], ["Si", "1a", 0.7487, 0.4367, 0.6874], ["Si", "1a", 0.7483, 0.6857, 0.935], ["Si", "1a", 0.7502, 0.1857, 0.6905], ["Si", "1a", 0.7507, 0.9377, 0.4362], ["Si", "1a", 0.7506, 0.1861, 0.4395], ["Si", "1a", 0.7502, 0.434, 0.9374], ["Si", "1a", 0.7597, 0.9439, 0.1798], ["Si", "1a", 0.9992, 0.75, 0.5002], ["Si", "1a", 0.9987, 0.75, 0.7514], ["Si", "1a", 0.9993, 0.9986, 0.761], ["Si", "1a", 0.9995, 0.2391, 0.0003], ["Si", "1a", 0.9998, 0.4987, 0.5011]], "relaxed_in": "r²SCAN", "starting_structure": "a calculated one from the Open Quantum Materials Database"}, "ground_state": {"method": "r²SCAN", "program": "dft", "energy_above_hull_meV_per_atom": 107, "magnetic_order": "none"}, "notes_on_the_results": {"notes": ["By Löwdin's projections, Fe's d orbitals hold 7.03 electrons, and dxy + dx²−y² − (dxz + dyz)/2 − dz² is +0.02, with z along the axis of Vzz. These counts move charge from anions to cations, so they compare only between sites with like neighbours, and to about 0.03 electron. A positive imbalance makes Vzz more positive, but uneven p orbitals, which aren't counted, often outweigh it."]}, "run_times": {"this_property": ["r²SCAN single point with electric field gradients (32 atoms, 80 k-points): 30 s on 16 vCPUs (AMD EPYC).", "r²SCAN single point (32 atoms, 80 k-points): 54 s on 16 vCPUs (AMD EPYC).", "Together these used 22 vCPU-minutes."]}}